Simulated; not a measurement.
{"formula": "In3Te", "space_group": "Pmmn", "property": "relaxed structure and formation energy", "method": {"name": "r²SCAN+rVV10", "program": "dft"}, "notes": ["A learned potential took the relaxation's first steps, and DFT finished it. No distortion of lower symmetry was looked for, except any that an order of spins or orbitals brings, so the crystal may be unstable against one.", "The values with spin–orbit coupling rest on a further run, with no atom moved. All the others leave it out.", "The hull is built from a list of measured and predicted phases of these elements, in the same method. Most of those were relaxed by a learned potential and then loosely by DFT, which in a few left the potential's cell as it was.", "The states at the Fermi level are averaged over about 0.1 eV.", "A label such as In1 counts that element's sites, in the structure's order.", "The formation energy is relative to fcc In and trigonal Te.", "Our list of phases has no other structure of this formula, so none was compared."], "values": {"formation_energy_eV_per_atom": -0.083, "energy_above_hull_meV_per_atom": 137, "cohesive_energy_eV_per_atom": 2.69, "band_gap_eV": 0.0, "states_at_fermi_level_per_eV_per_atom": 0.36, "unenhanced_sommerfeld_coefficient_mJ_per_K2_per_mol_of_atoms": 0.85, "density_g_per_cm3": 6.95, "volume_Å3_per_atom": 28.19, "magnetic_order": "none", "formation_energy_with_spin_orbit_eV_per_atom": -0.079, "band_gap_with_spin_orbit_eV": 0.0, "states_at_fermi_level_with_spin_orbit_per_eV_per_atom": 0.37, "dimensions_of_bonding": 3, "is_polar": false, "nearest_neighbours_Å": {"In–In": 3.15, "In–Te": 3.16}, "neighbours": {"In1": "4 Te (2 at 3.16 and 2 at 3.22 Å) and 6 In (2 at 3.42 and 4 at 3.47 Å)", "In2": "7 In at 3.15 to 3.47 Å and 4 Te (1 at 3.45, 2 at 3.65 and 1 at 3.78 Å)", "Te": "12 In at 3.16 to 3.78 Å [distorted TeIn₁₂ anticuboctahedron]"}, "lowest_mixture_of_other_formulas": [{"formula": "In4Te3", "space_group": "Pnnm", "share_of_atoms": 0.583, "formation_energy_eV_per_atom": -0.377, "structure_is_from": "the Materials Project"}, {"formula": "In", "share_of_atoms": 0.417}], "energy_above_that_mixture_meV_per_atom": 137}, "structure": {"origin_choice": 2, "cell": {"a": 5.442, "b": 6.397, "c": 6.477}, "sites": [["In", "2a", 0.25, 0.25, 0.1549], ["In", "4e", 0.25, 0.001, 0.6223], ["Te", "2b", 0.25, 0.75, 0.0941]], "relaxed_in": "r²SCAN+rVV10", "before_relaxation": {"source": "a calculated one from the Alexandria database", "space_group": "Pmmn", "origin_choice": 2, "cell": {"a": 5.312, "b": 6.673, "c": 6.665}, "sites": [["In", "2a", 0.25, 0.25, 0.1713], ["In", "4e", 0.25, 0.0052, 0.6487], ["Te", "2b", 0.25, 0.75, 0.1118]]}}, "notes_on_the_results": {"notes": ["Through its 4 Te, In1 shares faces with 2 In, edges with 8 In, and corners with 22 In (In–Te–In 58 to 166°). Through its 4 Te, In2 shares a face with 1 In, edges with 8 In, and corners with 25 In (In–Te–In 58 to 177°).", "No moments survive from a start with parallel spins."], "on_the_method": {"known_error": "On compounds with a large volume per atom in our tests, it missed measured formation enthalpies by 0.06 eV per atom and volumes by 1.7% on average. Its competing phases and elements may have used any of our builds. Put on one zero, their energies agreed within 0.13 meV per atom in nine of ten, but about one magnetic run in fifty ended in another state."}}, "run_times": {"relaxation_and_ground_state": ["The learned potential PET-MAD, first guess at the structure, which DFT may not use (8 atoms): 13 s on 4 vCPUs (AMD EPYC).", "r²SCAN+rVV10 single point, 3 runs (8 atoms): from 12 s (160 k-points, light settings) to 21 s (160 k-points, spin-polarised, light settings) on 4 vCPUs (Intel Xeon), summing to 48 s.", "r²SCAN+rVV10 relaxation, 2 runs (8 atoms): 13 s (160 k-points, 8 steps) and 30 s (420 k-points, 7 steps) on 16 vCPUs (Intel Xeon).", "r²SCAN+rVV10 single point with band energies (8 atoms, 200 k-points, bands at 188 k-points): 6 s on 16 vCPUs (AMD EPYC).", "r²SCAN+rVV10 single point with density of states (8 atoms, 108 k-points, 864-point k-mesh for the density of states): 4 s on 16 vCPUs (AMD EPYC).", "r²SCAN+rVV10+SOC single point with density of states (8 atoms, 108 k-points, 864-point k-mesh for the density of states): 14 s on 16 vCPUs (AMD EPYC).", "Together these used 22 vCPU-minutes."]}}